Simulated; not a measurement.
{"formula": "CaZnSi2N4", "space_group": "I-4", "property": "dielectric response", "method": {"name": "r²SCAN perturbation theory, at 0 K", "program": "dft", "known_error": "In our tests against measurements, in r²SCAN, electronic permittivities of main-group and closed-shell compounds were typically 4% too high (65 crystals), and static ones under 20 were 4% off (85, mostly measured at room temperature)."}, "notes": ["The indices and the reflectance, at normal incidence, hold well below the gap and above the vibrations, and the polarisability is by Clausius and Mossotti's relation. A single permittivity is a mean over directions, and the single index and the reflectance follow from the mean electronic permittivity. The principal indices are listed lowest first, and the birefringence is their spread.", "Tensors have x along a and y in the plane of a and b, and a Born tensor is that of the atom at its site's listed position, with a row for each direction of the field. An element's sites are numbered in the structure's order.", "The listed frequencies are harmonic, at Γ and transverse, with each degenerate set given once. Stability away from Γ wasn't calculated.", "The static permittivity is for a cell that keeps its shape, so it leaves out any part from a piezoelectric strain.", "The remaining notes are on the crystal's structure and ground state.", "The gap in r²SCAN is typically 20 to 30% too narrow, by our tests."], "caution": "Some of these results are doubtful; see the notes after them.", "structure": {"cell": {"a": 4.848, "c": 7.637}, "sites": [["Ca", "2a", 0, 0, 0], ["Zn", "2c", 0, 0.5, 0.25], ["Si", "2b", 0, 0, 0.5], ["Si", "2d", 0, 0.5, 0.75], ["N", "8g", 0.168, 0.2344, 0.6351]], "relaxed_in": "r²SCAN", "starting_structure": "a calculated one from the Open Quantum Materials Database"}, "values": {"static_permittivity": 12.0, "electronic_permittivity": 4.95, "ionic_permittivity": 7.04, "refractive_index": 2.23, "principal_refractive_indices": [2.191, 2.242, 2.242], "birefringence": 0.051, "reflectance_below_the_gap": 0.144, "electronic_polarisability_Å3_per_formula_unit": 12.2, "static_permittivity_tensor": [[11.6, 0, 0], [0, 11.6, 0], [0, 0, 12.7]], "electronic_permittivity_tensor": [[5.03, 0, 0], [0, 5.03, 0], [0, 0, 4.8]], "born_charges_e": [{"site": "Ca", "mean": 2.33, "tensor": [[2.29, -0.02, 0], [0.02, 2.29, 0], [0, 0, 2.42]]}, {"site": "Zn", "mean": 2.17, "tensor": [[2.38, 0, 0], [0, 2.38, 0], [0, 0, 1.74]]}, {"site": "Si1", "mean": 3.18, "tensor": [[3.0, 0.04, 0], [-0.04, 3.0, 0], [0, 0, 3.54]]}, {"site": "Si2", "mean": 3.18, "tensor": [[3.54, -0.03, 0], [0.03, 3.54, 0], [0, 0, 2.46]]}, {"site": "N", "mean": -2.71, "tensor": [[-2.57, 0.1, -0.02], [0.09, -3.03, -0.58], [-0.11, -0.57, -2.54]]}], "infrared_active_frequencies_cm-1": [173, 187, 220, 276, 410, 512, 515, 572, 667, 704, 886, 888], "permittivity_that_each_adds": [0.76, 1.43, 0.86, 0.8, 0.16, 0.39, 0.45, 0.19, 0.06, 1.12, 0.3, 0.52], "other_optical_frequencies_cm-1": [481, 591, 911], "highest_polar_longitudinal_frequency_cm-1": 999}, "ground_state": {"method": "r²SCAN", "program": "dft", "energy_above_hull_meV_per_atom": 89, "magnetic_order": "none"}, "notes_on_the_results": {"notes": ["The k-mesh may be coarse for the vibrations. It wasn't refined further, since a small error in their forces would change the static permittivity by under 4%.", "Of the 7.04 that the ions add to the mean permittivity, 1.43 comes from the vibration at 187 cm⁻¹ (kinetic energy 69% Zn, 12% N and 10% Si), 1.12 from that at 704 cm⁻¹ (52% Si and 47% N) and 0.86 from that at 220 cm⁻¹ (79% Ca). The lowest vibration that adds 0.1 or more is at 173 cm⁻¹ (67% Zn, 17% Si and 16% N), and adds 0.76. The polar vibrations' mean frequency, weighted by what each adds and taken over inverse squares, is 262 cm⁻¹.", "The lowest optical vibration's kinetic energy is 67% Zn, 17% Si and 16% N, and the highest one's 100% N."]}, "run_times": {"this_property": ["r²SCAN DFPT Γ-point phonons, permittivity and Born charges with their ground state (8 atoms, 5×5×5 k-mesh, further k-points of its own for the field's response): 12 s on 16 vCPUs (Intel Xeon)."]}}